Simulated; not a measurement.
{"series": "Substitutional Bi at the perfect screw dislocation (glide set) in diamond-cubic elements", "what_changes": "the host", "about": "These values are gathered from the members' own records, and the series may have further members that aren't given here. A pair of members is compared in the methods that have both. The methods disagree on it if two put it in opposite orders, each by more than any stated margin, and it's otherwise too close to tell if one is within that margin. Signs are counted likewise. A percentage is null where the mean size is within the margin. Agreement between methods doesn't show that they're right.", "quantities": [{"quantity": "the binding energy at the best place found, with the Fermi level at mid-gap unless a note says otherwise, in eV (positive for attraction)", "methods_and_checks": ["Plane-wave PAW DFT, on periodic arrays of dislocations 1 to 4 nm apart. r²SCAN relaxed the structures, and the other methods are single points. This kind of calculation missed its small check against measurements. In Si, r²SCAN binds neutral O 44% and neutral B 90% more strongly than measured, and neutral Au 53% more weakly, though measurements average over sites. A weaker check of sites, mostly against images of nitride alloys, passed with 9 of 10: in eight cases in GaN, AlN and diamond (four from one experiment) r²SCAN puts the solute on the observed side of the core, as its size alone would, and in GaN it picks the dislocation that gathers more Al, but not the one that gathers more Mg. Binding energies in other hosts, and the charge levels, are unchecked."], "members": [{"member": "Si", "note": "Its charge is +1 at the core and +1 in the perfect crystal.", "r²SCAN": 0.41, "HSE06": 0.39, "dielectric-dependent r²SCAN hybrid": 0.41}, {"member": "Ge", "note": "Its charge is 0 at the core and +1 in the perfect crystal. Its Fermi level is 48% of the way up the gap. In r²SCAN the clean cell would itself take up charge at that Fermi level, so the neutral line isn't the true reference there. Its record lists other doubts.", "r²SCAN": 0.44, "HSE06": 0.36, "dielectric-dependent r²SCAN hybrid": 0.41}], "agreement": {"margin": 0.03, "all methods": {"on_each_member's_sign": {"agree": 2, "disagree": 0}, "on_each_pair's_order": {"agree": 0, "disagree": 0, "too_close_to_tell": 1}}, "HSE06 against r²SCAN": {"on_each_member's_sign": {"agree": 2, "disagree": 0}, "on_each_pair's_order": {"agree": 0, "disagree": 0, "too_close_to_tell": 1}, "mean_difference": -0.05, "mean_absolute_difference_as_percent_of_the_mean_size": 11.8, "mean_absolute_difference_in_changes_between_members_as_percent_of_their_mean_size": 200.0}, "dielectric-dependent r²SCAN hybrid against r²SCAN": {"on_each_member's_sign": {"agree": 2, "disagree": 0}, "on_each_pair's_order": {"agree": 0, "disagree": 0, "too_close_to_tell": 1}, "mean_difference": -0.015, "mean_absolute_difference_as_percent_of_the_mean_size": 3.5, "mean_absolute_difference_in_changes_between_members_as_percent_of_their_mean_size": 100.0}}}]}